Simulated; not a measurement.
{"formula": "Ti6CuGa2", "space_group": "P-62m", "property": "relaxed structure and formation energy", "method": {"name": "r²SCAN", "program": "dft", "known_error": "On alloys and other crystals with few anions or none in our tests, it missed measured formation enthalpies by 0.05 eV per atom and volumes by 1.5% on average. Its competing phases and elements may have used any of our builds. Put on one zero, their energies agreed within 0.13 meV per atom in nine of ten, but about one magnetic run in fifty ended in another state."}, "notes": ["A learned potential took the relaxation's first steps, and DFT finished it. No distortion of lower symmetry was looked for, except any that an order of spins or orbitals brings, so the crystal may be unstable against one.", "The hull is built from a list of measured and predicted phases of these elements, in the same method. Most of those were relaxed by a learned potential and then loosely by DFT, which in a few left the potential's cell as it was.", "In our tests the cohesive energies of 22 transition metals missed by 0.4 eV per atom on average, and a compound carries its elements' errors in proportion.", "The states at the Fermi level are averaged over about 0.1 eV.", "A label such as Ti1 counts that element's sites, in the structure's order.", "The formation energy is relative to ω-Ti (lower in r²SCAN than its usual form), fcc Cu and α-Ga.", "Our list of phases has no other structure of this formula, so none was compared.", "r²SCAN can give a metal moments that are too large, or that the real one lacks, and can choose the wrong order."], "values": {"formation_energy_eV_per_atom": -0.295, "energy_above_hull_meV_per_atom": 51, "cohesive_energy_eV_per_atom": 4.48, "band_gap_eV": 0.0, "states_at_fermi_level_per_eV_per_atom": 0.67, "unenhanced_sommerfeld_coefficient_mJ_per_K2_per_mol_of_atoms": 1.59, "density_g_per_cm3": 5.59, "volume_Å3_per_atom": 16.17, "magnetic_order": "antiferromagnetic", "kind_of_order_is_decided_in_this_method": true, "net_moment_μB_per_formula_unit": 0.0, "dimensions_of_bonding": 3, "is_polar": false, "nearest_neighbours_Å": {"Ti–Cu": 2.5, "Ti–Ga": 2.71}, "neighbours": {"Ti1": "4 Ga at 2.74 Å, 1 Cu at 2.89 Å and 8 Ti (2 at 2.92, 4 at 3.00 and 2 at 3.15 Å)", "Ti2": "2 Cu at 2.50 Å, 2 Ga at 2.71 Å and 10 Ti at 2.92 to 3.37 Å", "Cu": "9 Ti (6 at 2.50 and 3 at 2.89 Å)", "Ga": "9 Ti (3 at 2.71 and 6 at 2.74 Å) and 2 Ga at 3.15 Å"}, "shortest_distances_of_other_pairs_Å": {"Cu–Cu": 3.15}, "lowest_mixture_of_other_formulas": [{"formula": "Ti2Ga", "space_group": "P6_3/mmc", "share_of_atoms": 0.667, "formation_energy_eV_per_atom": -0.46, "structure_is_from": "the Materials Project"}, {"formula": "Ti2Cu", "space_group": "I4/mmm", "share_of_atoms": 0.333, "formation_energy_eV_per_atom": -0.117, "structure_is_from": "the Materials Project"}], "energy_above_that_mixture_meV_per_atom": 51}, "structure": {"cell": {"a": 7.3, "c": 3.153}, "sites": [["Ti", "3f", 0.396, 0, 0], ["Ti", "3g", 0.7334, 0, 0.5], ["Cu", "1a", 0, 0, 0], ["Ga", "2d", "1/3", "2/3", 0.5]], "relaxed_in": "r²SCAN", "before_relaxation": {"source": "a calculated one from the Alexandria database", "space_group": "P-62m", "cell": {"a": 7.362, "c": 3.128}, "sites": [["Ti", "3f", 0.395, 0, 0], ["Ti", "3g", 0.7315, 0, 0.5], ["Cu", "1a", 0, 0, 0], ["Ga", "2d", "1/3", "2/3", 0.5]]}}, "run_times": {"relaxation_and_ground_state": ["The learned potential PET-MAD, first guess at the structure, which DFT may not use (9 atoms): 10 s on 4 vCPUs (Intel Xeon).", "r²SCAN single point, 11 runs (9 atoms): from 8 s (275 k-points, light settings) to 38 s (275 k-points, spin-polarised, light settings) on 4 vCPUs, summing to 3.1 min.", "r²SCAN single point, 4 runs (18 atoms, spin-polarised): from 28 s (150 k-points, light settings) to 47 s (198 k-points, light settings) on 16 vCPUs, summing to 2.5 min.", "r²SCAN relaxation (9 atoms, 300 k-points, 6 steps): 24 s on 4 vCPUs (Intel Xeon).", "r²SCAN relaxation, 4 runs: from 11 s (9 atoms, 300 k-points, spin-polarised, 5 steps) to 34 s (18 atoms, 150 k-points, spin-polarised, 6 steps) on 16 vCPUs (AMD EPYC), summing to 73 s.", "r²SCAN single point with band energies (18 atoms, 392 k-points, bands at 92 k-points, spin-polarised): 56 s on 16 vCPUs (AMD EPYC).", "Together these used 89 vCPU-minutes."]}}